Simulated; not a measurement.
{"formula": "K2ZnSi4O10", "space_group": "P2_12_12_1", "property": "orbital make-up of the electronic states", "method": {"name": "r²SCAN, with Löwdin's projections of the states", "program": "our DFT code", "known_error": "In our tests on 61 crystals, our DFT code and VASP agreed within 0.05 eV on a centre and 1 point on a share nine times in ten, but another choice of orbitals often changes a share by 10 to 60% of itself, and typically moves a centre by 0.1 eV, or by 0.3 for an early metal's d and 0.7 for a metal's p."}, "notes": ["Our DFT code projects the states on free atoms' orbitals, made orthogonal by Löwdin's method, and our own script averages over energy, so counts and shares are approximate.", "A shell's centre is the mean energy of the middle 80% of its filled states, over all its element's atoms, and its marks are the means around their 10% and 90% points. Its count includes its share of the bonds, so a formally empty shell has one too.", "What a shell has below the lowest energy that is counted, as in the 2s bands of N, O and F, is left out, so its count can be short.", "In our tests against measurement (in arXiv:1505.05245 and arXiv:2007.11150), r²SCAN put the d states of Zn and Cd 1.6 to 3.2 eV too high.", "Energies are from the valence-band top, and states are counted down to −12 eV, or −17 for K 3p and Zn 3d. A shell may have gaps between its marks, so its centre is a mean and needn't be a level. Weight in a distant band can pull a mark far out, and the centre too.", "The shares of the highest filled and the lowest empty state are means over any states that are degenerate with them. Those within 0.3 eV can differ, since a flatter band nearby can outweigh that state.", "The remaining notes are on the crystal's structure and ground state.", "The gap in r²SCAN is typically 20 to 30% too narrow, by our tests."], "caution": "Some of these results are doubtful; see the notes after them.", "structure": {"cell": {"a": 7.066, "b": 10.053, "c": 14.055}, "sites": [["K", "4a", 0.0142, 0.1742, 0.1], ["K", "4a", 0.233, 0.4032, 0.62], ["Zn", "4a", 0.0174, 0.1951, 0.8557], ["Si", "4a", 0.0319, 0.9833, 0.5796], ["Si", "4a", 0.1738, 0.9005, 0.2285], ["Si", "4a", 0.2348, 0.0598, 0.402], ["Si", "4a", 0.2369, 0.3437, 0.3196], ["O", "4a", 0.0086, 0.3605, 0.3363], ["O", "4a", 0.0256, 0.831, 0.5501], ["O", "4a", 0.0821, 0.0792, 0.4886], ["O", "4a", 0.0911, 0.0338, 0.9273], ["O", "4a", 0.1051, 0.0021, 0.3133], ["O", "4a", 0.1729, 0.5331, 0.8808], ["O", "4a", 0.1918, 0.0082, 0.6609], ["O", "4a", 0.1923, 0.7919, 0.8729], ["O", "4a", 0.2161, 0.6525, 0.7092], ["O", "4a", 0.2272, 0.2299, 0.7688]], "relaxed_in": "r²SCAN", "starting_structure": "a measured one from the Crystallography Open Database"}, "values": {"filled_shells": {"K 3p": {"electrons_per_atom": 6.0, "centre_eV": -11.27, "lower_mark_eV": -11.3, "upper_mark_eV": -11.2}, "Zn 3d": {"electrons_per_atom": 9.9, "centre_eV": -3.33, "lower_mark_eV": -4.7, "upper_mark_eV": -0.8}, "Si 3p": {"electrons_per_atom": 0.9, "centre_eV": -4.68, "lower_mark_eV": -7.3, "upper_mark_eV": -1.7}, "O 2p": {"electrons_per_atom": 5.2, "centre_eV": -2.76, "lower_mark_eV": -6.5, "upper_mark_eV": -0.5}}, "shares_within_0.3_eV_of_the_valence_band_top_percent": {"O 2p": 81, "Zn 3d": 15, "Si 3p": 2, "the rest": 3}, "shares_within_0.3_eV_of_the_conduction_band_bottom_percent": {"O 2p": 3, "Si 3p": 1, "the rest": 96}, "shares_of_the_highest_filled_state_percent": {"O 2p": 82, "Zn 3d": 14, "Si 3p": 1, "the rest": 3}, "shares_of_the_lowest_empty_state_percent": {"O 2p": 2, "the rest": 98}}, "ground_state": {"method": "r²SCAN", "program": "our DFT code", "energy_above_hull_meV_per_atom": 0, "magnetic_order": "none"}, "notes_on_the_results": {"notes": ["The highest energy at which K 3p holds most of the states is −11.19 eV, and the next band begins 2.10 eV above that.", "The rest of the states lies in shells that aren't named, such as most elements' outer s, or in no orbital, as between the atoms. At the conduction-band bottom it is so large that the named shells are a poor description. Most metals' empty p shells aren't projected on, so their neighbours' counts and shares take in part of that weight."]}, "run_times": {"this_property": ["Our DFT code, r²SCAN single point with density of states (68 atoms, 36 k-points, 192-point k-mesh for the density of states): 8.0 min on 16 vCPUs (AMD EPYC)."]}}